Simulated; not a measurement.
{"formula": "YTe2", "space_group": "P4/nmm", "property": "Bader charges", "method": {"name": "r²SCAN+rVV10, with Bader's analysis of the density", "program": "our DFT code", "known_error": "In our tests on over 100 crystals, our DFT code's and VASP's mean charges of an element differed by 0.01 e in the median, and by about 0.3 e at most, in perchlorates, where our DFT code's match a calculation with all the electrons."}, "notes": ["Sites are numbered by element in the order of the structure's list, and are given only where an element's atoms differ by 0.05 e or more.", "A Bader charge is not an oxidation state: in a salt it's usually smaller, and in an alloy it also counts how the atoms share the space.", "Our own script averages the atoms' charges, and gives any maximum of the density on a bond between two like atoms of a non-metal or metalloid to those atoms.", "Electrons between the atoms, as in an electride, count as an atom's unless the density has a maximum there.", "The values leave out spin–orbit coupling.", "The remaining notes are on the crystal's structure and ground state.", "A real form can lie above another if it is made at high pressure or temperature. DFT can also misrank two forms, as r²SCAN puts rutile above anatase, and hcp Co above bcc."], "values": {"mean_charges_e": {"Y": 1.84, "Te": -0.92}, "charges_of_unlike_sites_e": {"Te1": -0.62, "Te2": -1.22}, "mean_basin_volumes_Å3": {"Y": 16.4, "Te": 35.2}}, "structure": {"origin_choice": 2, "cell": {"a": 4.429, "c": 8.847}, "sites": [["Y", "2c", 0.25, 0.25, 0.271], ["Te", "2a", 0.75, 0.25, 0], ["Te", "2c", 0.25, 0.25, 0.6286]], "relaxed_in": "r²SCAN+rVV10", "starting_structure": "a calculated one from the Materials Project"}, "ground_state": {"method": "r²SCAN+rVV10", "program": "our DFT code", "energy_above_hull_meV_per_atom": 40, "magnetic_order": "none"}, "notes_on_the_results": {"notes": ["The remaining notes are on the crystal's structure and ground state.", "Another structure of this formula, one from Alexandria in space group Immm, lies 19 meV per atom below the crystal."]}, "run_times": {"this_property": ["Our DFT code, r²SCAN+rVV10 single point with Bader charges (6 atoms, 512 k-points): 9 s on 4 vCPUs (AMD EPYC)."]}}